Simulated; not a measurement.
{"step": "ScCp3* + H* → ScCp2* + CpH*", "covered_by": "H*, 14 in the cell, or 6.9 a nm²", "abbreviations": {"CpH": "cyclopentadiene, C5H6", "Cp": "cyclopentadienyl, C5H5"}, "face": "Al₃Sc(111)", "about": "Part of a network of reactions for the thermal atomic layer deposition of Al3Sc on itself. The slab was cut from the crystal at rev-vdW-DF2's lattice (a = 4.094 Å), and is 7.3 Å thick, with its lowest 50% of atoms held and Al and Sc outermost. In rev-vdW-DF2 it had the lowest surface energy of 9 endings of 5 low-index faces that aren't polar, each in its smallest cell, at chemical potentials midway between those of the film's equilibria with its two neighbouring solids. In rev-vdW-DF2's tests of this slab with Cl, CO and an adatom, a finer k-mesh than the energies' moved an energy of adsorption by up to 0.03 eV (2.3%), a wider cell (where the site was the same) by 0.04 eV (2.8%), and more held layers by 0.11 eV (7.6%), where the percentages are of those energies' mean size.", "method": "Plane-wave PAW DFT in our DFT code. rev-vdW-DF2 made the structures and vibrations, from starts that learned potentials proposed, and r²SCAN+rVV10, optB88-vdW and RPBE are single points on those structures. optB88-vdW is close kin to rev-vdW-DF2, so their agreement shows little. RPBE has no dispersion, so it binds large fragments too weakly, to the slab and to each other. A star marks what is adsorbed. Energies are electronic, with no zero-point energy unless they say so. PET-MAD ran with D3 dispersion. The slab is Al84Sc28, with its lowest 56 atoms held, in a cell of 2.03 nm² by 30 Å, with a dipole correction. Its k-mesh is 2×2 shifted for structures and 2×2 shifted for energies, which are extrapolated from a Gaussian smearing of 0.2 eV. Each energy had a search for lower electronic states. rev-vdW-DF2's also tested for a magnet, and the other methods have spin only where it found one. In a bond or a structure the slab's atoms are marked (s) and the layer's (l), and z is from the slab's highest atom under the layer alone. Atoms count as bonded within 1.22 times the sum of their covalent radii plus 0.1 Å, and hollows of different stacking aren't told apart. Wavenumbers are with the slab held still, so by the reduced mass the stretch of a bond to one of its atoms is too low, by up to about half where that atom is much the lighter. The layer is held still too, so the stretch of a heavy atom's bond to one of its light atoms can be several times too low. The layer's copies are spectators, and whatever the equation names is added to them. Every structure has that same count, which stay whole on the slab but are arranged anew, and its energy is taken against the layer alone, as its own search arranged it, which needn't be the lowest way. What is added can squeeze the spectators into the rest of a small cell, which can cost more than on a wide face at this coverage. Only a metal atom that is added, bare or in a complex, may bond to spectators, and not if one of its ligands is their like. Any other bond to one counts as another species, and so as another step. Whether such a layer would form, or last at a process's temperature, isn't tested here. Each reactant and product is at its lowest found, in a cell of its own with the whole layer. But ScCp3* was sought by landing the free molecule, so a lower form may lie behind a barrier. A path may pass through such a form, and the values still count from the given one.", "the_layer_alone_in_rev-vdW-DF2": {"copies_by_their_bonds": {"H to 2 Al and 1 Sc": 14}}, "search": "The learned potential PET-MAD began 64 scans, and refined the lowest. DFT tried 3 of its lowest paths, and a lower one may exist. Moves between sites, of the spectators too, are taken to be faster than the step.", "known_errors": ["Against 15 barriers of small molecules on Ru, Rh, Ir and NiAl, derived from measurements (three are those of functionals that match molecular beams, one of them RPBE), the mean absolute error was 0.41 eV (46% of the mean size) in rev-vdW-DF2, 0.50 (55%) in r²SCAN+rVV10, 0.35 (39%) in optB88-vdW and 0.16 (18%) in RPBE. On average rev-vdW-DF2 put the 7 from the gas 0.56 eV (77%) too low, the 5 splittings on the surface 0.29 eV (31%) too low and the 3 recombinations 0.28 eV (22%) too high. In rev-vdW-DF2, 29 differences between them of over 0.2 eV (0.87 on average) were 58% off, and 86% had the right sign. So rev-vdW-DF2 missed our pass mark (0.2 eV and 25%, with differences under 50% off and 85% right in sign). RPBE met it. Trends between faces are barely tested. No measured case had a halogen, a precursor or a large ligand, or was on Mo or a silicide.", "In all 26 whole reactions that were checked against tabulated enthalpies (of metal halides, carbonyls and RuO₄), all four methods put the way from the gaseous precursor to the film too far uphill, by a mean 1.6 to 1.9 eV a molecule (47% to 57% of the mean size). Their spread doesn't show this error, and how it's shared among the steps is unknown.", "That check is of clean faces. Among spectators only two values were checked, water's binding among O on Ru and CO's barrier to burning among O on Rh (with 0.44 of a layer, against the measured 0.5), and the mean absolute error was 0.18 eV (20% of the mean size) in rev-vdW-DF2, 0.33 (37%) in r²SCAN+rVV10, 0.18 (21%) in optB88-vdW and 0.27 (30%) in RPBE. These are too few for a pass.", "A lower arrangement may exist. A fragment that is no step's reactant has seldom had such a start.", "It found one for 1 of the 2 that had none.", "In 14 random cases with no spin in the narrower cells, VASP's r²SCAN+rVV10 gave the saddles' heights over their two ends within 0.008 eV of this program's on average (1.0% of their mean size), and 0.04 eV at worst."], "outcome": "On the lowest proposed path DFT couldn't converge this step's saddle, so the barrier is only an estimate, which may be too high or too low. The top is no stationary point: DFT relaxed it with its reacting coordinates held where PET-MAD's path was highest, and with springs on any other bond within the adsorbate that was about to part. Its distances from the slab were held too, as a first relaxation slid away from that point or was otherwise unsound. ", "in_rev-vdW-DF2": {"apart": {"ScCp3*": "C to 1 Sc (×5)", "H*": "H to 2 Al and 1 Sc"}, "at_the_top": {"bonds_to_the_slab_Å": {"C12–Sc(s)": [2.48], "C14–Sc(s)": [2.51], "C16–Sc(s)": [2.61], "C18–Sc(s)": [2.64], "C20–Sc(s)": [2.53], "H32–Sc(s)": [2.16]}, "own_bonds_Å": {"Sc1–C2": 2.44, "Sc1–C4": 2.46, "C2–C4": 1.42, "Sc1–C6": 2.43, "C4–C6": 1.42, "Sc1–C8": 2.41, "C6–C8": 1.42, "Sc1–C10": 2.41, "C2–C10": 1.42, "C8–C10": 1.42, "C12–C14": 1.5, "C14–C16": 1.41, "C16–C18": 1.43, "C12–C20": 1.5, "C18–C20": 1.4, "Sc1–C22": 2.43, "Sc1–C24": 2.42, "C22–C24": 1.43, "Sc1–C26": 2.43, "C24–C26": 1.43, "Sc1–C28": 2.45, "C26–C28": 1.42, "Sc1–C30": 2.45, "C22–C30": 1.42, "C28–C30": 1.42, "C12–H32": 1.16}, "bader_charge_e": -0.23, "bader_charges_e": {"Sc1": 1.58, "C2": -0.16, "C4": -0.17, "C6": -0.18, "C8": -0.18, "C10": -0.16, "C12": -0.08, "C14": -0.23, "C16": -0.13, "C18": -0.1, "C20": -0.18, "C22": -0.16, "C24": -0.18, "C26": -0.17, "C28": -0.16, "C30": -0.16}, "work_function_eV": {"the_layer_alone": 4.2, "with_it": 3.19}, "moment_of_the_cell_μB": 0.56, "wavenumbers_cm-1": "25i 24 27 33 34 39 49 53 59 79 85 87 167 172 208 233 242 265 308 328 346 414 524 599 601 601 605 653 684 736 747 754 765 769 771 776 786 805 827 827 830 831 852 858 859 863 873 874 913 929 981 987 998 1002 1003 1039 1043 1045 1046 1049 1050 1068 1111 1112 1184 1243 1244 1252 1334 1343 1344 1350 1352 1375 1404 1416 1418 1419 1425 1436 2164 2920 3073 3075 3113 3116 3122 3123 3125 3129 3133 3136 3138 3144 3147 3148", "to_the_nearest_spectators_Å": ["H7–H(l) 2.95", "H32–H(l) 2.96", "H19–H(l) 3.30"]}}, "notes": ["Some of the clean face's values are from a cell of another width.", "The clean face's top is no saddle."], "doubts": ["Some of these results are doubtful; see the notes after them."], "notes_on_the_results": {"doubts": ["ScCp3*, with the layer, moves an atom of the slab by about 1.11 Å, so it doesn't simply lie on the face as that was cut.", "The top, with the layer, moves an atom of the slab by about 0.98 Å, so it doesn't simply lie on the face as that was cut."]}, "run_times": ["a search for a fragment's layers with the learned potential PET-MAD (160 atoms): 3,886 s on 16 vCPUs (AMD EPYC).", "anneals by molecular dynamics, and relaxations with a learned potential, and not DFT (126 atoms): 134 s on one shared H100.", "relaxations with a learned potential, and not DFT (126 atoms): 1 s on one shared H100.", "rev-vdW-DF2 relaxation of a slab in our DFT code, 5 runs (126 atoms): 63 to 125 s each on 16 vCPUs (AMD EPYC, Intel Xeon).", "rev-vdW-DF2 single point on a slab in our DFT code, with a search for lower electronic states, 4 runs (126 to 158 atoms): 56 to 339 s each on 16 vCPUs (AMD EPYC, Intel Xeon).", "a search for a fragment's poses with the learned potential PET-MAD (143 atoms): 1,975 s on 16 vCPUs (AMD EPYC).", "a search for a step's saddles with the learned potential PET-MAD, 2 runs (144 to 158 atoms): 7,595 to 7,653 s each on 16 vCPUs (AMD EPYC).", "a search for a fragment's poses among spectators with the learned potential PET-MAD (157 atoms): 714 s on 16 vCPUs (AMD EPYC).", "rev-vdW-DF2 search for a saddle and its ends in our DFT code, with the learned potential PET-MAD choosing the steps (158 atoms): 38,845 s on 16 vCPUs (Intel Xeon).", "r²SCAN+rVV10 single point on a slab in our DFT code, with a search for lower electronic states, 2 runs (126 to 158 atoms): 146 to 325 s each on 16 vCPUs (AMD EPYC).", "optB88-vdW single point on a slab in our DFT code, with a search for lower electronic states, 2 runs (126 to 158 atoms): 102 to 217 s each on 16 vCPUs (AMD EPYC, Intel Xeon).", "RPBE single point on a slab in our DFT code, with a search for lower electronic states, 2 runs (126 to 158 atoms): 51 to 240 s each on 16 vCPUs (Intel Xeon).", "rev-vdW-DF2 relaxation of a held top in our DFT code, with the learned potential PET-MAD choosing the steps (158 atoms): 226 s on 16 vCPUs (AMD EPYC).", "rev-vdW-DF2 force constants of an adsorbate by finite differences in our DFT code, 6 runs (158 atoms): 1,697 to 4,835 s each on 16 vCPUs (AMD EPYC, Intel Xeon)."]}